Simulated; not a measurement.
{"guest": "Zn", "face": "ε-TaN(10-11)", "about": "Zn in place of Ta, from the face inwards. That bears on whether it gathers at the face of a growing film of TaN, or is buried in it. The face was cut from the crystal with a = 5.21, c = 2.91 Å, with N outermost.", "method": "Plane-wave PAW DFT in VASP 6.6.1, with its usual datasets at 450 eV. rev-vdW-DF2 made the structures, from the proposals of the learned potential PET-MAD. RPBE, BEEF-vdW and r²SCAN+rVV10 are single points on those, with all lengths scaled to each one's own lattice. The face is an ideal one, in a small cell with no other defect, and energies are electronic unless they say otherwise. The slab is Ta45N45, 11.6 Å thick with its lowest 33 atoms held, in a cell of 0.84 nm² by 25.2 Å. Its k-mesh is 2×2 shifted for structures and 4×4 shifted for energies, which are extrapolated from a Gaussian smearing of 0.2 eV, and have a dipole correction. The slab's runs have no spin, and each state was tested for a magnet from one start in rev-vdW-DF2. Against rev-vdW-DF2's, lengths are +0.8% in RPBE, +0.4% in BEEF-vdW, -0.2% in r²SCAN+rVV10. The guest is counted from solid Zn, and the atom that it replaces from solid Ta, which needn't be in equilibrium with this compound.", "search": "One Ta atom was replaced in each of 4 of its planes, which belong to 2 unlike sublattices. Energies are compared within each. At each site, PET-MAD relaxed 32 starts up to 1.5 Å off the site, and DFT the lowest one or two that stayed within 2.4 Å of it and left the other atoms on theirs. Any structure in which whole planes of the film had slid was set aside, even if lower, since these values are for the unfaulted film. The guest may be lower between the atoms, on top of the face, or where a neighbour has filled the site, none of which is sought here, and nor is any barrier.", "known_errors": ["Our check against measurements, mostly quoted ones, had only lone atoms in pure metals, with no halogen and only two on a lattice site. It added the interstitials' zero-point energies. For the deepest H's energy against the enthalpy of solution in the bulk, in 14 cases (H), rev-vdW-DF2 was off by a mean 0.11 eV (24% of their mean size), and by 21% in the changes between them, which met our mark. The first figure is 42% in RPBE, 52% in BEEF-vdW and 23% in r²SCAN+rVV10. For the face's state against the deepest, beside the enthalpy of segregation, in 15 cases (C, S, Si and H), rev-vdW-DF2 was off by a mean 0.29 eV (23% of their mean size), and by 56% in the changes between them, which missed our mark. The first figure is 25% in RPBE, 25% in BEEF-vdW and 30% in r²SCAN+rVV10. Those on a lattice site were off by 0.70 eV (50%) and 0.75 eV (79%), against measurements that we had marked beforehand as weak.", "In random samples, the differences between a case's states and tops moved by a mean 0.01 eV (1% of their mean size) and at most 0.10 eV, in 174 cases, with two more k-points each way in rev-vdW-DF2. Lone atoms' formation energies then moved by a mean 0.01 eV (1% of their mean size) and at most 0.14 eV, in 171 cases. The Bader charges' grid wasn't tested.", "Our DFT code, a second code with its own datasets, differed on the energies between states and tops by a mean 0.02 eV (1% of their mean size) and at most 0.14 eV, in 122 cases, and in r²SCAN+rVV10 by a mean 0.02 eV (1% of their mean size) and at most 0.15 eV, in 122 cases. It didn't repeat the formation energies.", "On lattice sites, a larger slab moved those differences in rev-vdW-DF2 by a mean 0.11 eV (13% of their mean size) and at most 0.53 eV, in 18 cases, and the formation energies by a mean 0.09 eV (5% of their mean size) and at most 0.59 eV, in 20 cases.", "Between the atoms, a larger slab moved those differences in rev-vdW-DF2 by a mean 0.08 eV (4% of their mean size) and at most 0.37 eV, in 9 cases, and the formation energies by a mean 0.05 eV (4% of their mean size) and at most 0.20 eV, in 9 cases.", "With three times the starts, on the same potential, 1 of 119 states and 1 of 15 tops were new or over 0.05 eV lower."], "sites": [{"site_under_the_outermost_atoms_Å": 0.6, "sublattice": "A", "the_guest_lies": "in the site", "formation_energy_eV": {"rev-vdW-DF2": 1.73, "RPBE": 1.58, "BEEF-vdW": 1.51, "r²SCAN+rVV10": 1.76, "range": "0.25 eV, 15% of their mean size", "signs": "agree"}, "energy_over_that_at_3.7_Å_eV": {"rev-vdW-DF2": -2.24, "RPBE": -2.09, "BEEF-vdW": -2.19, "r²SCAN+rVV10": -2.2, "range": "0.15 eV, 7% of their mean size", "signs": "agree"}, "in_rev-vdW-DF2": {"move_off_the_site_Å": 0.29, "height_over_the_clean_face's_outermost_atoms_Å": -0.57, "nearest_neighbours_Å": {"N": [1.98, 2.14, 2.18], "Ta": [2.83, 2.9]}, "bader_charge_e": 0.75, "largest_move_of_a_film_atom_Å": 0.15, "it_and_its_neighbours_Å": "Zn 0.00 0.00 -0.57; N -0.14 1.88 0.04; N 0.72 -1.63 -1.76; N -1.01 0.63 -2.39; Ta 2.69 -0.56 -1.26; Ta 1.52 2.45 -0.89"}}, {"site_under_the_outermost_atoms_Å": 0.9, "sublattice": "B", "the_guest_lies": "in the site", "formation_energy_eV": {"rev-vdW-DF2": 2.22, "RPBE": 1.96, "BEEF-vdW": 1.93, "r²SCAN+rVV10": 2.28, "range": "0.35 eV, 17% of their mean size", "signs": "agree"}, "energy_over_that_at_3.3_Å_eV": {"rev-vdW-DF2": -1.25, "RPBE": -1.37, "BEEF-vdW": -1.43, "r²SCAN+rVV10": -1.3, "range": "0.18 eV, 13% of their mean size", "signs": "agree"}, "in_rev-vdW-DF2": {"move_off_the_site_Å": 0.29, "height_over_the_clean_face's_outermost_atoms_Å": -1.11, "nearest_neighbours_Å": {"N": [2.05, 2.12], "Ta": [2.68]}, "bader_charge_e": 0.42, "largest_move_of_a_film_atom_Å": 1.15, "it_and_its_neighbours_Å": "Zn 0.00 0.00 -1.11; N 1.80 -0.91 -0.74; N -0.01 2.02 -1.74; Ta -0.95 -1.09 -3.36"}}, {"site_under_the_outermost_atoms_Å": 3.3, "sublattice": "B", "the_guest_lies": "in the site", "formation_energy_eV": {"rev-vdW-DF2": 3.46, "RPBE": 3.33, "BEEF-vdW": 3.36, "r²SCAN+rVV10": 3.59, "range": "0.26 eV, 8% of their mean size", "signs": "agree"}, "in_rev-vdW-DF2": {"move_off_the_site_Å": 0.14, "height_over_the_clean_face's_outermost_atoms_Å": -3.21, "nearest_neighbours_Å": {"N": [2.03, 2.03, 2.07], "Ta": [2.84]}, "bader_charge_e": 0.76, "largest_move_of_a_film_atom_Å": 0.14, "it_and_its_neighbours_Å": "Zn 0.00 0.00 -3.21; N -0.07 1.73 -4.26; N 1.61 -1.23 -3.31; N -1.74 -0.72 -2.36; Ta 0.80 1.23 -0.78"}}, {"site_under_the_outermost_atoms_Å": 3.7, "sublattice": "A", "the_guest_lies": "in the site", "formation_energy_eV": {"rev-vdW-DF2": 3.97, "RPBE": 3.67, "BEEF-vdW": 3.71, "r²SCAN+rVV10": 3.96, "range": "0.30 eV, 8% of their mean size", "signs": "agree"}, "in_rev-vdW-DF2": {"move_off_the_site_Å": 0.06, "height_over_the_clean_face's_outermost_atoms_Å": -3.66, "nearest_neighbours_Å": {"N": [2.18, 2.2, 2.2, 2.22, 2.25, 2.26]}, "bader_charge_e": 1.06, "largest_move_of_a_film_atom_Å": 0.13, "it_and_its_neighbours_Å": "Zn 0.00 0.00 -3.66; N 0.78 2.00 -3.30; N -1.87 -0.97 -4.29; N 1.70 -0.46 -2.34; N -0.95 0.33 -1.69; N -0.14 0.69 -5.80; N 0.78 -1.79 -4.81"}}], "run_times": ["rev-vdW-DF2 single points on a crystal at several volumes in VASP, 3 runs (1 to 6 atoms): 398 to 472 s each on 16 vCPUs (AMD EPYC).", "RPBE single points on a crystal at several volumes in VASP, 3 runs (1 to 6 atoms): 25 to 100 s each on 16 vCPUs (AMD EPYC).", "BEEF-vdW single points on a crystal at several volumes in VASP, 3 runs (1 to 6 atoms): 263 to 478 s each on 16 vCPUs (AMD EPYC, Intel Xeon).", "r²SCAN+rVV10 single points on a crystal at several volumes in VASP, 3 runs (1 to 6 atoms): 97 to 345 s each on 16 vCPUs (AMD EPYC, Intel Xeon).", "a search with the learned potential PET-MAD, 5 runs (90 atoms): 50 to 117 s each on 16 vCPUs (AMD EPYC, Intel Xeon).", "rev-vdW-DF2 relaxation of a slab in VASP, with the learned potential PET-MAD choosing the steps, 6 runs (90 atoms): 694 to 1,146 s each on 16 vCPUs (AMD EPYC, Intel Xeon).", "rev-vdW-DF2 single point on a slab in VASP, with Bader's charges by critic2, 5 runs (90 atoms): 842 to 1,184 s each on 16 vCPUs (AMD EPYC, Intel Xeon).", "RPBE, BEEF-vdW and r²SCAN+rVV10 single points on a slab in VASP, 5 runs (90 atoms): 4,990 to 8,121 s each on 16 vCPUs (AMD EPYC, Intel Xeon).", "rev-vdW-DF2 test for spin in VASP, 5 runs (90 atoms): 1,275 to 6,292 s each on 16 vCPUs (AMD EPYC, Intel Xeon)."]}